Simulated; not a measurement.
{"formula": "TmFe4Ge2", "space_group": "Pnnm", "property": "Bader charges", "method": {"name": "r²SCAN, with Bader's analysis of the density", "program": "our DFT code", "known_error": "In our tests on ten compounds of lanthanides with 4f in the core, our DFT code's charge on the lanthanide was 0.03 to 0.08 e higher than VASP's, and no other element's differed by more."}, "notes": ["Sites are numbered by element in the order of the structure's list, and are given only where an element's atoms differ by 0.05 e or more.", "A Bader charge is not an oxidation state: in a salt it's usually smaller, and in an alloy it also counts how the atoms share the space.", "Our own script averages the atoms' charges, and gives any maximum of the density on a bond between two like atoms of a non-metal or metalloid to those atoms.", "Electrons between the atoms, as in an electride, count as an atom's unless the density has a maximum there.", "The remaining notes are on the crystal's structure and ground state.", "Tm is calculated as trivalent, with its 4f electrons held in the core, so their moment and levels are left out. Its PAW file is pslibrary's, regenerated with an added f projector that was set by agreement with VASP.", "r²SCAN puts the magnetic metals Cr, Fe and Co too low in energy beside many of their compounds, so one that has been made can seem unstable, most of all where that element is among its competing phases.", "r²SCAN can give a metal moments that are too large, or that the real one lacks, and can choose the wrong order."], "values": {"mean_charges_e": {"Tm": 1.6, "Fe": 0.03, "Ge": -0.86}, "charges_of_unlike_sites_e": {"Fe1": 0.1, "Fe2": -0.04}, "mean_basin_volumes_Å3": {"Tm": 15.0, "Fe": 12.9, "Ge": 18.4}}, "structure": {"cell": {"a": 6.652, "b": 7.66, "c": 4.053}, "sites": [["Tm", "2a", 0, 0, 0], ["Fe", "4g", 0.1416, 0.3762, 0], ["Fe", "4g", 0.4392, 0.147, 0], ["Ge", "4g", 0.2533, 0.684, 0]], "relaxed_in": "r²SCAN", "starting_structure": "a calculated one from the Materials Project"}, "ground_state": {"method": "r²SCAN", "program": "our DFT code", "energy_above_hull_meV_per_atom": 31, "magnetic_order_without_4f_moments": "ferromagnetic"}, "run_times": {"this_property": ["Our DFT code, r²SCAN single point with Bader charges (14 atoms, 448 k-points, spin-polarised): 65 s on 16 vCPUs (AMD EPYC)."]}}